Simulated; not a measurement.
{"material": "amorphous SiO₂/largely crystalline HfO₂ with an oxide layer of 50% Dy and 50% Li", "family": "dipole layers between amorphous silica and largely crystalline hafnia", "design": {"dopant": "Li", "codopant": "Dy", "share": 50}, "added_cations_1e14_per_cm2": {"Dy": 3.63, "Li": 3.63}, "method": "Learned potentials made this structure. NEP89 quenched the two films, and PET-MAD relaxed them, and then, with every mass set to 25 u, melted the middle of the stack at 5000 K, held it at 3200 K for 4.5 ps, cooled it to 1400 K in 9 ps and then to 100 K, and relaxed it. r²SCAN in our DFT code at 500 eV (PAW, Γ point, dipole correction) then relaxed it for up to 12 steps, towards 0.12 eV/Å. Atoms tagged 0 stayed where the potentials put them, and those tagged 2 moved as one body. The undoped stacks' and crystalline oxides' values were calculated beforehand in our DFT code, with the same PAW files. A threshold shift is the vacuum step of a blank, which is the same stack with a layer of HfO₂, less this stack's. The learned potential is poor for open 4f shells, so it melted Y in place of Dy, and only the DFT relaxation tells the two apart. There Dy is trivalent, with its 4f electrons held in the core, so their levels are left out of the gap.", "check_against_measurements": "This method missed its check: for six elements, differences between mean shifts were 0.32 V off, where 0.25 was allowed and predicting no change gives 0.44. That supports a large change's direction, and not its size. The other quantities are unchecked. Measured with Dy alone, in other stacks: about −0.25 V from a 1 nm cap, of which an unknown share reached the interface (Van Elshocht et al., Journal of Vacuum Science and Technology B 27, 209, 2009). No measured shift was compared for Li.", "limits": "There is no silicon channel, gate metal or fixed charge, and the layer was put at the interface by hand. The potentials have no explicit long-range electrostatics. PET-MAD's energies favour large dipoles more than r²SCAN's do, so it probably exaggerates differences between layers. The slab's free faces can set its gap. The melt's height is fixed by an assumed volume for each oxide, which the added thickness mostly repeats.", "note": "This is one small glass. Its step scatters from glass to glass by 0.6 to 1.2 V, depending on the layer, so only the mean of many is a prediction. A state's shares are as our DFT code divides it among the atoms, and another division would give other shares.", "caution": "Some of these results are doubtful; see the notes after them.", "zero_of_the_shifts": "The blank only adds HfO₂ to HfO₂, which should shift nothing, yet its vacuum step lies 0.26 ± 0.05 V from that of the stack with no layer, for an unknown cause. So the zero of these shifts is unsure by about that much, and those from the blank were mostly more negative than the measured ones.", "threshold_shift_of_all_cells_V": {"mean": -0.614, "standard_error": 0.071, "cells": 128, "mean_from_the_stack_with_no_layer": -0.349}, "r2SCAN": {"vacuum_step_hafnia_less_silica_eV": 0.086, "slab_gap_eV": 3.678, "highest_filled_state_shares": {"O": 0.95, "Si": 0.0, "Hf": 0.05, "Dy": 0.0, "Li": 0.0}, "lowest_empty_state_shares": {"O": 0.68, "Si": 0.22, "Hf": 0.03, "Dy": 0.02, "Li": 0.06}, "threshold_shift_V": -1.548, "largest_force_left_eV_per_angstrom": 0.094, "dopants": {"Dy": {"effective_coordination_number": 5.58, "oxygen_bond_angstrom": 2.281, "share_of_its_oxygens_on_Si": 0.47, "share_of_its_oxygens_on_Hf": 0.58}, "Li": {"effective_coordination_number": 3.09, "oxygen_bond_angstrom": 1.961, "share_of_its_oxygens_on_Si": 0.73, "share_of_its_oxygens_on_Hf": 0.4}}, "Si_O_Si_bridges": 41, "oxygens_on_one_Si": 14, "O_O_bonds": 0}, "structure_from_the_learned_potentials": {"cell_angstrom": [10.5, 10.5, 29.0], "elements": "O Si O O O O O O O O O O O Si Si Si O O Si Si O O O O Si Si O Si Si O Si O Si O O O O Si O Si Si O O O Si O O O O O Si O O O O O O O Si O Si O Si O O Si Si Si Si O O O Hf O O Hf Hf O O O O O O O O O O O O Hf O O O Hf O Hf O O O O O O Hf O Hf O O Hf Hf Hf O O Hf O O O Hf Hf O O O O Hf O Hf Hf O Hf O Hf O Hf O O Hf Hf O O O Hf O O O Hf O Dy Li O Li Dy Li Dy Dy O Li O O O O O", "tags": "0110011100010000110011011111000110010011100000101001011000011110001100111112112222211121222111121121222111221121222211221121212211222112221112121111111111111111", "positions_angstrom": [[9.02, 7.674, 6.364], [8.768, 8.191, 12.468], [3.671, 7.758, 10.562], [6.569, 7.898, 8.974], [5.704, 0.952, 8.016], [3.252, 4.515, 14.836], [7.931, 9.342, 13.384], [2.532, 1.572, 10.259], [7.184, 9.766, 6.426], [5.627, 4.313, 5.798], [6.888, 3.154, 7.683], [1.985, 4.073, 11.107], [9.786, 10.264, 6.324], [10.114, 6.482, 6.702], [3.222, 9.884, 6.644], [6.782, 3.162, 6.055], [10.322, 8.333, 12.633], [5.272, 6.429, 14.698], [4.653, 4.762, 7.064], [9.652, 3.538, 6.339], [5.616, 6.027, 10.696], [7.979, 6.869, 13.126], [3.261, 10.345, 8.196], [5.741, 2.525, 10.092], [7.477, 3.018, 13.9], [2.139, 7.825, 10.036], [1.759, 9.405, 10.016], [10.106, 4.8, 14.213], [9.175, 4.836, 8.961], [6.327, 1.685, 5.564], [5.993, 0.391, 6.492], [7.159, 10.271, 10.366], [4.673, 7.062, 11.559], [0.166, 2.249, 6.197], [3.303, 5.57, 6.639], [0.17, 5.285, 12.732], [5.41, 5.811, 8.03], [2.508, 6.942, 7.056], [3.118, 9.505, 12.639], [5.516, 2.077, 11.637], [7.689, 8.968, 9.694], [2.224, 7.022, 8.649], [3.272, 8.268, 6.564], [9.987, 6.098, 8.294], [8.67, 9.215, 6.855], [1.891, 0.118, 6.023], [8.402, 8.046, 10.879], [4.352, 3.371, 7.9], [5.296, 0.541, 12.155], [10.084, 5.055, 5.892], [0.534, 0.724, 6.726], [9.936, 4.657, 10.405], [1.067, 7.062, 6.345], [1.809, 1.97, 12.863], [6.872, 2.571, 12.404], [8.748, 9.251, 8.476], [8.274, 3.358, 5.483], [9.363, 3.619, 7.922], [5.638, 2.512, 8.489], [4.11, 2.884, 11.934], [4.649, 9.692, 12.842], [3.925, 6.01, 12.566], [0.765, 5.2, 11.246], [4.597, 10.316, 5.924], [0.81, 0.624, 8.356], [6.348, 6.304, 9.23], [2.496, 2.543, 11.584], [3.806, 5.912, 14.259], [2.168, 0.381, 9.246], [7.698, 5.417, 9.225], [5.47, 8.263, 12.326], [1.299, 6.695, 10.902], [9.144, 10.29, 19.382], [7.446, 9.05, 19.54], [5.538, 6.609, 18.761], [1.973, 0.791, 23.084], [6.096, 2.408, 16.287], [8.4, 6.572, 18.423], [3.722, 7.19, 23.516], [3.722, 9.997, 23.457], [7.221, 9.999, 23.465], [7.224, 1.94, 23.515], [3.723, 4.748, 23.462], [8.694, 4.086, 13.655], [9.16, 3.883, 17.577], [7.469, 8.212, 16.019], [8.963, 4.794, 21.508], [5.073, 8.465, 17.078], [8.972, 7.515, 21.701], [8.972, 0.793, 23.087], [5.471, 10.042, 21.503], [5.222, 9.532, 14.381], [0.452, 1.377, 16.214], [3.523, 7.794, 18.206], [0.007, 9.41, 15.284], [1.973, 6.042, 23.089], [7.221, 3.96, 19.861], [1.455, 7.858, 17.311], [8.962, 10.043, 21.503], [8.646, 1.346, 18.336], [7.22, 4.75, 23.47], [5.472, 4.794, 21.508], [5.474, 0.792, 23.088], [5.668, 3.645, 17.684], [6.876, 7.928, 18.019], [0.615, 0.511, 18.712], [3.722, 1.938, 23.515], [0.223, 3.378, 21.989], [6.617, 7.802, 14.312], [1.957, 4.488, 19.313], [1.97, 4.79, 21.506], [0.145, 3.383, 19.802], [3.724, 8.628, 21.986], [1.973, 2.263, 21.697], [5.473, 7.515, 21.703], [1.97, 10.038, 21.502], [10.252, 7.554, 18.344], [8.995, 4.76, 19.284], [0.22, 9.997, 23.454], [0.224, 7.19, 23.515], [2.517, 10.347, 15.278], [0.042, 8.685, 19.866], [0.223, 8.627, 21.985], [10.163, 6.032, 15.238], [7.223, 3.383, 21.992], [10.393, 2.339, 17.887], [7.224, 7.191, 23.517], [3.723, 3.379, 21.988], [0.358, 5.827, 19.118], [4.418, 10.255, 16.225], [0.224, 1.938, 23.514], [8.971, 6.044, 23.092], [5.475, 2.265, 21.703], [3.736, 3.681, 19.858], [5.424, 4.673, 19.308], [5.474, 6.043, 23.093], [8.973, 2.267, 21.701], [0.222, 4.748, 23.46], [3.548, 8.521, 19.913], [1.136, 10.05, 16.841], [2.969, 5.813, 18.17], [1.973, 7.512, 21.699], [4.265, 1.786, 15.859], [7.222, 8.632, 21.989], [2.654, 6.972, 14.739], [8.509, 10.232, 15.623], [4.018, 4.633, 11.206], [9.354, 9.264, 17.59], [2.271, 10.2, 19.664], [1.483, 8.704, 13.868], [8.493, 5.335, 12.114], [1.603, 5.452, 16.185], [2.196, 2.263, 14.978], [6.342, 0.414, 16.649], [7.389, 0.156, 12.07], [7.885, 1.734, 14.796], [0.627, 3.768, 14.882], [6.281, 3.67, 14.731], [3.045, 9.906, 17.717], [1.618, 3.556, 17.554]]}, "structure_after_r2SCAN": {"cell_angstrom": [10.5, 10.5, 29.0], "elements": "O Si O O O O O O O O O O O Si Si Si O O Si Si O O O O Si Si O Si Si O Si O Si O O O O Si O Si Si O O O Si O O O O O Si O O O O O O O Si O Si O Si O O Si Si Si Si O O O Hf O O Hf Hf O O O O O O O O O O O O Hf O O O Hf O Hf O O O O O O Hf O Hf O O Hf Hf Hf O O Hf O O O Hf Hf O O O O Hf O Hf Hf O Hf O Hf O Hf O O Hf Hf O O O Hf O O O Hf O Dy Li O Li Dy Li Dy Dy O Li O O O O O", "tags": "0110011100010000110011011111000110010011100000101001011000011110001100111112112222211121222111121121222111221121222211221121212211222112221112121111111111111111", "positions_angstrom": [[9.02, 7.674, 6.364], [8.751, 8.311, 12.468], [3.675, 7.791, 10.52], [6.569, 7.898, 8.974], [5.704, 0.952, 8.016], [3.184, 4.679, 14.818], [7.906, 9.481, 13.344], [2.522, 1.596, 10.24], [7.184, 9.766, 6.426], [5.627, 4.313, 5.798], [6.888, 3.154, 7.683], [1.962, 4.126, 11.094], [9.786, 10.264, 6.324], [10.114, 6.482, 6.702], [3.222, 9.884, 6.644], [6.782, 3.162, 6.055], [10.308, 8.483, 12.576], [5.233, 6.588, 14.686], [4.653, 4.762, 7.064], [9.652, 3.538, 6.339], [5.619, 6.073, 10.703], [7.98, 7.002, 13.157], [3.261, 10.345, 8.196], [5.744, 2.558, 10.081], [7.414, 3.19, 13.887], [2.136, 7.843, 10.027], [1.749, 9.42, 10.004], [10.04, 4.963, 14.199], [9.175, 4.836, 8.961], [6.327, 1.685, 5.564], [5.993, 0.391, 6.492], [7.124, 10.302, 10.316], [4.679, 7.139, 11.542], [0.166, 2.249, 6.197], [3.303, 5.57, 6.639], [0.119, 5.389, 12.705], [5.41, 5.811, 8.03], [2.508, 6.942, 7.056], [3.106, 9.603, 12.584], [5.493, 2.168, 11.633], [7.67, 8.985, 9.685], [2.224, 7.022, 8.649], [3.272, 8.268, 6.564], [9.987, 6.098, 8.294], [8.67, 9.215, 6.855], [1.891, 0.118, 6.023], [8.367, 8.084, 10.885], [4.352, 3.371, 7.9], [5.301, 0.632, 12.134], [10.084, 5.055, 5.892], [0.534, 0.724, 6.726], [9.933, 4.666, 10.397], [1.067, 7.062, 6.345], [1.765, 2.047, 12.842], [6.825, 2.718, 12.391], [8.748, 9.251, 8.476], [8.274, 3.358, 5.483], [9.363, 3.619, 7.922], [5.638, 2.512, 8.489], [4.072, 2.951, 11.899], [4.636, 9.785, 12.807], [3.905, 6.118, 12.558], [0.739, 5.246, 11.242], [4.597, 10.316, 5.924], [0.81, 0.624, 8.356], [6.348, 6.304, 9.23], [2.464, 2.586, 11.557], [3.766, 6.065, 14.251], [2.168, 0.381, 9.246], [7.698, 5.417, 9.225], [5.46, 8.361, 12.287], [1.282, 6.733, 10.888], [9.029, 10.499, 19.323], [7.329, 9.268, 19.454], [5.407, 6.807, 18.716], [1.839, 1.02, 23.028], [6.016, 2.594, 16.267], [8.29, 6.778, 18.368], [3.588, 7.419, 23.46], [3.588, 10.226, 23.4], [7.087, 10.228, 23.408], [7.09, 2.169, 23.458], [3.589, 4.976, 23.406], [8.624, 4.262, 13.638], [9.04, 4.084, 17.515], [7.403, 8.404, 16.004], [8.829, 5.023, 21.452], [4.969, 8.656, 17.026], [8.838, 7.744, 21.644], [8.838, 1.022, 23.03], [5.337, 10.271, 21.447], [5.185, 9.652, 14.348], [0.376, 1.557, 16.164], [3.414, 7.996, 18.16], [-0.052, 9.605, 15.223], [1.839, 6.271, 23.032], [7.095, 4.178, 19.795], [1.365, 8.073, 17.26], [8.828, 10.272, 21.446], [8.54, 1.522, 18.213], [7.087, 4.979, 23.414], [5.338, 5.023, 21.451], [5.34, 1.021, 23.032], [5.545, 3.843, 17.635], [6.751, 8.102, 17.986], [0.519, 0.733, 18.672], [3.589, 2.167, 23.458], [0.09, 3.607, 21.932], [6.588, 7.945, 14.308], [1.834, 4.689, 19.27], [1.836, 5.018, 21.45], [0.013, 3.589, 19.735], [3.591, 8.857, 21.929], [1.84, 2.492, 21.641], [5.339, 7.744, 21.647], [1.836, 10.267, 21.445], [10.147, 7.753, 18.283], [8.868, 4.963, 19.222], [0.087, 10.226, 23.398], [0.09, 7.419, 23.458], [2.448, 10.526, 15.221], [-0.103, 8.881, 19.806], [0.089, 8.856, 21.928], [10.12, 6.221, 15.189], [7.089, 3.612, 21.935], [10.284, 2.544, 17.824], [7.09, 7.42, 23.461], [3.59, 3.608, 21.932], [0.245, 6.028, 19.041], [4.346, 10.442, 16.177], [0.091, 2.168, 23.457], [8.838, 6.273, 23.035], [5.341, 2.494, 21.646], [3.607, 3.886, 19.805], [5.29, 4.87, 19.262], [5.34, 6.272, 23.036], [8.839, 2.496, 21.644], [0.088, 4.977, 23.403], [3.415, 8.726, 19.853], [1.059, 10.249, 16.817], [2.845, 6.017, 18.132], [1.839, 7.741, 21.643], [4.195, 1.974, 15.799], [7.088, 8.861, 21.932], [2.618, 7.141, 14.7], [8.458, 10.42, 15.61], [3.937, 4.719, 11.266], [9.314, 9.488, 17.525], [2.21, 10.458, 19.618], [1.446, 8.873, 13.855], [8.467, 5.495, 12.101], [1.548, 5.627, 16.156], [2.123, 2.421, 14.963], [6.254, 0.598, 16.604], [7.402, 0.264, 12.01], [7.831, 1.922, 14.787], [0.555, 3.933, 14.866], [6.202, 3.841, 14.691], [2.968, 10.142, 17.671], [1.521, 3.748, 17.501]]}, "notes_on_the_results": {"known_limit": "Where our DFT code holds a lanthanide's 4f shell in the core, it uses pslibrary's PAW files with an added f projector. That projector was set by agreement with VASP, so a repeat in VASP isn't wholly independent. "}, "run_times": ["melt and quench of 2 cells with the learned potential PET-MAD, 64 runs (160 atoms): 2,082 to 7,195 s each on 4 vCPUs (AMD EPYC, Intel Xeon).", "r²SCAN relaxation in our DFT code, 128 runs (160 atoms): 103 to 866 s each on 16 vCPUs (AMD EPYC, Intel Xeon).", "HSE06 single point in our DFT code, 4 runs (160 atoms): 633 to 886 s each on 16 vCPUs (AMD EPYC, Intel Xeon)."]}